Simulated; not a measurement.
{"formula": "C4H12N2S2Zn", "space_group": "C2/c", "property": "Bader charges", "method": {"name": "r²SCAN+rVV10, with Bader's analysis of the density", "program": "our DFT code", "known_error": "In our tests on over 100 crystals, our DFT code's and VASP's mean charges of an element differed by 0.01 e in the median, and by about 0.3 e at most, in perchlorates, where our DFT code's match a calculation with all the electrons."}, "notes": ["Sites are numbered by element in the order of the structure's list, and are given only where an element's atoms differ by 0.05 e or more.", "A Bader charge is not an oxidation state: in a salt it's usually smaller, and in an alloy it also counts how the atoms share the space.", "Our own script averages the atoms' charges, and gives any maximum of the density on a bond between two like atoms of a non-metal or metalloid to those atoms.", "The remaining notes are on the crystal's structure and ground state.", "In a crystal of molecules, the gap in r²SCAN+rVV10 was typically 35 to 45% narrower than by G₀W₀ in our tests."], "values": {"mean_charges_e": {"N": -1.17, "H": 0.16, "Zn": 1.02, "C": 0.14, "S": -0.55}, "charges_of_unlike_sites_e": {"H1": 0.42, "H2": 0.42, "H3": 0.04, "H4": 0.02, "H5": 0.0, "H6": 0.03, "C1": 0.34, "C2": -0.07}, "mean_basin_volumes_Å3": {"N": 13.6, "H": 5.7, "Zn": 13.5, "C": 8.4, "S": 30.5}}, "structure": {"cell": {"a": 17.914, "b": 4.822, "c": 9.911, "beta": 107.48}, "sites": [["N", "8f", 0.0829, 0.034, 0.3799], ["H", "8f", 0.0744, 0.0935, 0.4733], ["H", "8f", 0.0833, 0.2159, 0.3257], ["H", "8f", 0.163, 0.2757, 0.9751], ["H", "8f", 0.1688, 0.0116, 0.6984], ["H", "8f", 0.2073, 0.0464, 0.4554], ["H", "8f", 0.226, 0.2969, 0.7828], ["Zn", "4e", 0, 0.7797, 0.25], ["C", "8f", 0.1599, 0.099, 0.9044], ["C", "8f", 0.1696, 0.1938, 0.7645], ["S", "8f", 0.0917, 0.4306, 0.6668]], "relaxed_in": "r²SCAN+rVV10", "starting_structure": "a measured one from the Crystallography Open Database"}, "ground_state": {"method": "r²SCAN+rVV10", "program": "our DFT code", "energy_above_hull_meV_per_atom": 107, "magnetic_order": "none"}, "notes_on_the_results": {"notes": ["The remaining notes are on the crystal's structure and ground state.", "Its volume ends 6% smaller than in the measured structure from which it began. The calculation leaves out thermal and zero-point expansion."]}, "run_times": {"this_property": ["Our DFT code, r²SCAN+rVV10 single point with Bader charges (42 atoms, 108 k-points): 48 s on 16 vCPUs (Intel Xeon)."]}}